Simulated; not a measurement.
{"title": "Selective deposition: the packing of a layer of BuSH [butanethiol] on bare W(110)", "series": [{"series": "Selective deposition: a layer of BuSH [butanethiol] on each surface", "what_changes": "the surface"}, {"series": "Selective deposition: a layer of each inhibitor on bare W(110)", "what_changes": "the inhibitor"}], "layer": "a layer of C₄H₉S from BuSH, held by S–W bonds", "equation": "BuSH → C₄H₉S* + ½ H₂", "notation": "A star marks what is bound to the surface.", "method": {"slab": "The slab was cut from the bulk crystal, with 4 atomic layers. The lowest 2 are held at the bulk's places. Its pattern was then repeated in a wider cell. For this record DFT relaxed all but the 42 held atoms of the slab's 84 (W₈₄), in a periodic cell of 12.94 by 12.94 Å at 118° (1.48 nm²) that is 27.5 Å high.", "dft": "Plane-wave PAW DFT, with a cutoff of 510 eV (around which the plane waves fade out), a 2×2 mesh of k-points shifted from Γ by 0.5 and 0.5 of a step, Gaussian smearing of 0.2 eV and a dipole correction. Each gas is one molecule in a box, at the same cutoff. Structures were converged on r²SCAN+rVV10's own forces, nearly always to 0.04 eV/Å, and to 0.1 unless a doubt says otherwise, by our optimiser, in which a learned potential only chooses the next point. Each energy is then a single point with a search for lower electronic states, magnetic ones included. The values in optB88-vdW, rev-vdW-DF2 and RPBE are such single points on r²SCAN+rVV10's structures, and not those methods' own minima or saddles. RPBE has no dispersion term, so can put a state that dispersion binds, as it does a large adsorbed molecule, far too high.", "form": "Its form is the product of a first reaction on the clean face: scission of its S–H bond. Our rule on r²SCAN+rVV10's rates picked it as the likeliest to last, of the forms that were calculated. The hydrogen that it leaves on the face is taken to go as H₂, with no barrier calculated. The fragment may well go on to lose more, which this layer leaves out.", "search": "Molecules were added one at a time, from 981 starts in all, which the potential PET-MAD (PET-MAD-S 1.6, learned from r²SCAN without spin), with D3(BJ) added, relaxed and ranked. The molecules could change their sites, and evenly spaced starts were tried too. The best were also annealed from 450 K with a second learned potential. At each listed coverage DFT took a few steps from the best few of each search, and relaxed the lowest. A lower packing may exist.", "lower_forms": "In r²SCAN+rVV10, the search for a precursor's reactions on this layer found the layer with a hole 0.21 eV lower. In r²SCAN+rVV10, a start from the packing of an inhibitor with other tails found the cell with 1 molecule 0.03 eV lower, the cell with 2 molecules 0.07 eV lower, the cell with 3 molecules 0.05 eV lower, the cell with 7 molecules 0.13 eV lower, the cell with 8 molecules 0.14 eV lower and the cell with 9 molecules 0.32 eV lower. DFT relaxed each such form, in which molecules or protons have moved, and perhaps some of the face's own atoms and bonds. The energies below are the lowest forms', but the structures, their other properties and the run times are the first search's. The energy of taking one molecule from the full layer, or of filling its hole, doesn't use that other inhibitor's packing. RPBE wasn't run on all those forms, so some energies lack it."}, "known_errors": ["This method's transition states missed our check against measurements: r²SCAN+rVV10 put 18 of 19, mostly of small molecules on silicon and metals, lower against the gas than experiments do, and was off by 0.38 eV on average (76% of their mean size, or 3.7 decades in a rate at 250 °C), and rev-vdW-DF2 by 0.30 eV (59%). A second check judged r²SCAN+rVV10's mean errors by pass marks that we fixed beforehand. Its measurements are mostly of small molecules, and its desorptions mostly of weakly bound ones, near 200 K. The 55 free-energy barriers to desorption from metals were 22% off, mostly too high, which passes, but is no better than guessing one value for all (rev-vdW-DF2 was 30% off, mostly too low, and misses). Without Au and Ag r²SCAN+rVV10's error is 32%, which would miss. The 31 on bare oxides and graphite were 18% off, which passes (rev-vdW-DF2 was 29% off, and misses). The 20 prefactors of desorption were 1.5 decades off, mostly too high, which only just passes, but is no better than guessing one value for all. The 16 free-energy barriers to a first reaction on metals were 26% off, mostly too low, which misses (rev-vdW-DF2 was 26% off, mostly too low, and misses). The 14 free-energy barriers to a layer's decomposition on metals were 51% off, mostly too high, which misses, and is no better than guessing one value for all (rev-vdW-DF2 was 50% off, and misses). The worst was four times too high, in a perfect layer that left its fragments no free site, and 3 more layers gave no value. The 10 chances that a precursor reacts at a collision were 4.2 decades off, too high in 8, which misses, and is no better than guessing one value for all (rev-vdW-DF2 was 4.0 decades off, too high in 8, and misses). About half of those references are our estimates from the dose that saturates a face, whereas the calculation is for its best site. The 12 chances that H₂ or CH₄ reacts at a collision with a metal were 1.6 decades off, too high in 12, which passes (rev-vdW-DF2 was 1.0 decades off, too high in 10, and passes). The 43 full layers' densities were 27% off, which misses. On metals the outcome was right for 42 of 43 molecules that react on heating, and 18 of 27 that leave whole, which misses. Another 5 of its slowest cases hadn't ended. No rate was checked for a precursor of Mo, Ru or Hf, on a native oxide, or for any precursor on a layer.", "Of 30 random early layers that were searched again, twice as hard and from another seed, 28 (nine on conductors) were compared in r²SCAN+rVV10, as the other two had since been given another form. The full layer's count changed in 10 (36%), by one molecule in seven and by two in three, so its density is rough. At the same coverage the mean energy of adding moved by 0.05 eV on average (4% of its mean size), either way. The first molecule's moved by over 0.1 eV in five, and by 0.69 eV (32%) at most.", "Every molecule takes one form, that of the first on the clean face, and counts only if it lies about as close to the face as that. Later reactions, such as further bonds to the face or cross-links, are left out, as are the barriers to adding each molecule. The cell holds a whole number of molecules, so the density comes in steps of 0.67 per nm². A real layer has disorder and gaps that so small a cell can't show.", "Energies are electronic ones, extrapolated to no smearing, with no zero-point, thermal or entropy terms and no spin–orbit coupling. They hold for this slab and coverage, and the slab's size wasn't varied for this case.", "These are calculated steps on ideal slabs, and no forecast of whether or where a film grows, even where the methods agree. A rule that we built on such steps called 22 of 50 published cases of selective deposition rightly (44%), where always saying “no selectivity” gets 25."], "coverages": {"about": "An energy of adding is the equation's, for each molecule that was added since the row before, and is negative where that is favourable. Heights are those of each molecule's top atom above the clean face's four highest heavy atoms. The hidden share and the widest opening (a circle's diameter) are of the molecules' van der Waals spheres, seen from straight above. The spacing is the mean distance to the nearest molecule's foot. Charges are Bader's, for each molecule's largest fragment. All but the energies are r²SCAN+rVV10's.", "in_order": [{"molecules": 0, "per_nm2": 0.0, "dipole_e_Å": 0.07, "work_function_eV": 4.96}, {"molecules": 1, "per_nm2": 0.7, "energy_of_adding_eV": {"r²SCAN+rVV10": -2.84, "rev-vdW-DF2": -2.58, "optB88-vdW": -2.56, "RPBE": -1.47}, "bonds_to_the_face": {"S–W": {"for_each_molecule": 3.0, "mean_Å": 2.42}}, "heights_Å": [5.4], "spacing_Å": 12.9, "hidden_share": 0.2, "widest_opening_Å": 8.4, "charge_e": -0.6, "dipole_e_Å": 0.64, "work_function_eV": 4.25}, {"molecules": 2, "per_nm2": 1.3, "bonds_to_the_face": {"S–W": {"for_each_molecule": 3.0, "mean_Å": 2.42}}, "heights_Å": [5.0, 5.3], "spacing_Å": 6.4, "hidden_share": 0.4, "widest_opening_Å": 7.2, "charge_e": -0.64, "dipole_e_Å": 1.07, "work_function_eV": 3.73}, {"molecules": 3, "per_nm2": 2.0, "bonds_to_the_face": {"S–W": {"for_each_molecule": 3.0, "mean_Å": 2.44}}, "heights_Å": [4.9, 5.1, 5.1], "spacing_Å": 6.1, "hidden_share": 0.61, "widest_opening_Å": 4.2, "charge_e": -0.67, "dipole_e_Å": 1.34, "work_function_eV": 3.4}, {"molecules": 4, "per_nm2": 2.7, "bonds_to_the_face": {"S–W": {"for_each_molecule": 3.0, "mean_Å": 2.43}}, "heights_Å": [5.0, 5.0, 5.1, 5.1], "spacing_Å": 5.5, "hidden_share": 0.81, "widest_opening_Å": 2.1, "charge_e": -0.68, "dipole_e_Å": 1.55, "work_function_eV": 3.15}, {"molecules": 5, "per_nm2": 3.4, "bonds_to_the_face": {"S–W": {"for_each_molecule": 2.8, "mean_Å": 2.44}}, "heights_Å": [4.9, 5.2, 5.2, 5.2, 7.2], "spacing_Å": 4.3, "hidden_share": 0.91, "widest_opening_Å": 1.4, "charge_e": -0.66, "dipole_e_Å": 1.58, "work_function_eV": 3.12}, {"molecules": 6, "per_nm2": 4.0, "bonds_to_the_face": {"S–W": {"for_each_molecule": 3.0, "mean_Å": 2.47}}, "heights_Å": [6.2, 6.2, 6.3, 6.8, 6.8, 6.9], "spacing_Å": 4.5, "hidden_share": 0.97, "widest_opening_Å": 0.8, "charge_e": -0.67, "dipole_e_Å": 1.78, "work_function_eV": 2.88}, {"molecules": 7, "per_nm2": 4.7, "bonds_to_the_face": {"S–W": {"for_each_molecule": 2.9, "mean_Å": 2.47}}, "heights_Å": [5.6, 7.3, 7.4, 7.5, 7.8, 8.0, 8.0], "spacing_Å": 3.9, "hidden_share": 0.98, "widest_opening_Å": 0.6, "charge_e": -0.65, "dipole_e_Å": 1.8, "work_function_eV": 2.86}, {"molecules": 8, "per_nm2": 5.4, "bonds_to_the_face": {"S–W": {"for_each_molecule": 3.0, "mean_Å": 2.48}}, "heights_Å": [6.3, 7.5, 8.0, 8.0, 8.0, 8.0, 8.0, 8.0], "spacing_Å": 3.8, "hidden_share": 0.97, "widest_opening_Å": 1.1, "charge_e": -0.64, "dipole_e_Å": 2.01, "work_function_eV": 2.61}, {"molecules": 9, "per_nm2": 6.1, "is": "the full layer", "bonds_to_the_face": {"S–W": {"for_each_molecule": 2.9, "mean_Å": 2.48}}, "heights_Å": [8.0, 8.0, 8.1, 8.1, 8.1, 8.1, 8.1, 8.1, 8.2], "spacing_Å": 3.6, "hidden_share": 0.99, "widest_opening_Å": 0.4, "charge_e": -0.62, "dipole_e_Å": 2.07, "work_function_eV": 2.52}, {"molecules": 10, "per_nm2": 6.7, "is": "one more than the full layer", "bonds_to_the_face": {"S–W": {"for_each_molecule": 2.7, "mean_Å": 2.49}}, "heights_Å": [8.0, 8.0, 8.0, 8.1, 8.1, 8.2, 8.2, 8.2, 8.2, 8.2], "spacing_Å": 3.5, "hidden_share": 1.0, "widest_opening_Å": 0.3, "charge_e": -0.59, "dipole_e_Å": 1.99, "work_function_eV": 2.63}]}, "full_layer": {"criterion": "By our own criterion the layer is full once further molecules would each gain over 2.0 eV less than the first, on average. That is, roughly and within bounds of our own, how much more weakly a molecule could bind and still be taken up and stay at 200 °C.", "molecules": 9, "per_nm2": 6.1, "count_by_each_method_among_the_listed_coverages": {"r²SCAN+rVV10": 9, "rev-vdW-DF2": 9, "optB88-vdW": 9, "RPBE": 9}}, "values": [{"quantity": "the energy of adding the first molecule", "eV": {"r²SCAN+rVV10": -2.84, "rev-vdW-DF2": -2.58, "optB88-vdW": -2.56, "RPBE": -1.47}, "agreement": "The slab's 3 methods with dispersion agree on the sign, and span 0.28 eV, or 10% of r²SCAN+rVV10's value. RPBE, without dispersion, has the same sign as r²SCAN+rVV10."}, {"quantity": "the mean energy of adding a molecule, up to the full layer", "eV": {"r²SCAN+rVV10": -2.59, "rev-vdW-DF2": -2.41, "optB88-vdW": -2.5, "RPBE": -1.05}, "agreement": "The slab's 3 methods with dispersion agree on the sign, and span 0.18 eV, or 7% of r²SCAN+rVV10's value. RPBE, without dispersion, has the same sign as r²SCAN+rVV10."}], "notes": ["On a 3×3 mesh of k-points, r²SCAN+rVV10 moves the first molecule's energy by -0.10 eV (4%).", "On a 3×3 mesh of k-points, r²SCAN+rVV10 moves the full layer's mean energy by -0.01 eV (0%)."], "structure": {"about": "The full layer as r²SCAN+rVV10 relaxed it, in Å, without the hydrogens on carbon. The vacuum lies along +z.", "cell_in_the_plane": [[12.94, 0.0], [-5.99, 11.47]], "molecules": ["C -1.59 7.45 19.82; C -1.09 8.07 18.52; C -1.55 7.30 17.28; C -1.02 7.90 15.99; S -1.57 6.88 14.52", "C 2.55 -0.24 19.79; C 2.87 0.50 18.50; C 2.37 -0.24 17.26; C 2.64 0.52 15.97; S 1.85 -0.36 14.52", "C 0.47 3.67 19.86; C 0.95 4.46 18.65; C 0.55 3.84 17.31; C 1.07 4.70 16.18; S 0.67 4.11 14.46", "C 2.97 7.88 19.90; C 3.29 8.49 18.54; C 2.93 7.57 17.39; C 3.22 8.16 16.02; S 3.34 6.81 14.76", "C 6.66 -0.20 19.77; C 7.16 0.41 18.47; C 6.69 -0.34 17.23; C 7.27 0.22 15.95; S 6.78 -0.84 14.48", "C 4.91 3.50 19.83; C 5.32 4.18 18.53; C 4.78 3.47 17.30; C 5.20 4.14 16.01; S 4.25 3.44 14.56", "C 7.12 7.44 19.82; C 7.54 8.15 18.53; C 7.02 7.45 17.28; C 7.41 8.17 16.01; S 6.59 7.36 14.54", "C 11.17 -0.14 19.84; C 11.63 0.64 18.61; C 11.22 0.00 17.29; C 11.68 0.87 16.14; S 11.25 0.24 14.44", "C 9.06 3.60 19.82; C 9.48 4.28 18.52; C 9.08 3.48 17.28; C 9.54 4.12 15.99; S 9.06 3.06 14.52"], "atoms_of_the_face_that_they_are_bonded_to": "W 2.35 3.78 12.74; W 2.12 6.60 12.68; W -0.59 8.20 12.64; W -0.79 10.92 12.64; W 5.02 2.17 12.64; W 4.85 4.90 12.63; W 4.64 7.61 12.80; W 1.89 9.29 12.67; W 7.71 0.55 12.62; W 7.52 3.27 12.63; W 7.34 6.00 12.66; W 4.39 10.29 12.63; W 10.20 1.64 12.77; W 10.04 4.37 12.63; W -3.10 7.10 12.62; W 7.16 8.74 12.61; W 0.02 -0.04 12.76; W -0.20 2.71 12.61; W -0.43 5.48 12.78; W -3.28 9.82 12.63; W 2.52 1.10 12.62"}, "run_times": ["search for a layer's packing with the learned potential PET-MAD and D3(BJ), 11 runs (98 to 238 atoms): 268 to 1,415 s each on 32 vCPUs (AMD EPYC).", "r²SCAN+rVV10 relaxation, with the learned potential PET-MAD choosing the steps, 3 runs (84 to 196 atoms): 109 to 619 s each on 16 vCPUs (AMD EPYC, Intel Xeon).", "r²SCAN+rVV10 single point, with a search for lower electronic states, 13 runs (84 to 224 atoms): 1,117 to 3,402 s each on 16 vCPUs (AMD EPYC, Intel Xeon).", "anneals by molecular dynamics, and relaxations with a learned potential, and not DFT, 10 runs (98 to 224 atoms): 131 to 174 s each on one shared H100.", "r²SCAN+rVV10 start of a relaxation, with the learned potential PET-MAD choosing the steps, 50 runs (98 to 224 atoms): 151 to 2,566 s each on 16 vCPUs (AMD EPYC, Intel Xeon).", "r²SCAN+rVV10 relaxation of a molecule in the DFT code, with the learned potential PET-MAD choosing the steps, 2 runs (2 to 15 atoms): 13 to 36 s each on 8 vCPUs (AMD EPYC).", "r²SCAN+rVV10 single point of a molecule in the DFT code, with a search for lower electronic states, 2 runs (2 to 15 atoms): 14 to 39 s each on 8 vCPUs (AMD EPYC).", "search for a layer's weakest molecule with the learned potential PET-MAD and D3(BJ) (210 atoms): 216 s on 16 vCPUs (AMD EPYC).", "rev-vdW-DF2 single point, with a search for lower electronic states, 12 runs (84 to 224 atoms): 321 to 1,479 s each on 16 vCPUs (AMD EPYC, Intel Xeon).", "optB88-vdW single point, with a search for lower electronic states, 12 runs (84 to 224 atoms): 448 to 1,825 s each on 16 vCPUs (AMD EPYC, Intel Xeon).", "RPBE single point, with a search for lower electronic states, 12 runs (84 to 224 atoms): 513 to 1,857 s each on 16 vCPUs (AMD EPYC, Intel Xeon).", "rev-vdW-DF2 single point of a molecule in the DFT code, with a search for lower electronic states, 2 runs (2 to 15 atoms): 14 to 28 s each on 8 vCPUs (AMD EPYC).", "optB88-vdW single point of a molecule in the DFT code, with a search for lower electronic states, 2 runs (2 to 15 atoms): 14 to 29 s each on 8 vCPUs (AMD EPYC).", "RPBE single point of a molecule in the DFT code, with a search for lower electronic states, 2 runs (2 to 15 atoms): 7 to 17 s each on 8 vCPUs (AMD EPYC).", "r²SCAN+rVV10 single point, with a search for lower electronic states, 3 runs (84 to 210 atoms): 567 to 1,607 s each on 32 vCPUs (AMD EPYC, Intel Xeon)."]}